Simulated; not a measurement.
{"formula": "USnSe3", "space_group": "P2_1/m", "property": "band gap", "method": {"name": "HSE06, without phonons or spin–orbit coupling", "program": "dft", "known_error": "We have no test on such magnets, and in our tests on four magnetic dioxides of actinides HSE06 missed the measured gap by 0.3 eV on average."}, "notes": ["The least direct gap is taken within one spin.", "HSE06's band edges were sought on its k-mesh, at points where the ground state's bands lie at or near their edges, and where its own levels pointed to a narrower gap. So a place that symmetry doesn't fix is usually taken from those bands, and is only rough.", "HSE06 with spin–orbit coupling isn't set up here for magnets.", "Spin–orbit coupling, which is left out, splits a partly filled f shell, and may change this gap markedly.", "Coordinates of k are in the reciprocal axes of the conventional cell.", "The remaining notes are on the crystal's structure and ground state.", "A partly filled 5f shell has several states in r²SCAN, and a calculation can end in one that is up to 0.1 eV per atom above the lowest, with another gap and another ranking of the magnetic orders.", "The ground state's moments on uranium are the spins alone, without the orbital moments that spin–orbit coupling brings. The real moments on uranium, and their order, may be quite different, or they may vanish.", "r²SCAN puts the filled 5f levels of uranium too high and the empty ones too low, so the real gap may be much wider than r²SCAN's.", "r²SCAN+rVV10 can choose the wrong magnetic order, or give one to a crystal that really has none."], "caution": "The crystal's structure or ground state is in some doubt; see the notes after the results.", "values": {"band_gap_eV": 1.05, "gap_type": "between opposite spins", "valence_top_at": "Γ", "conduction_bottom_at": "near k = (0, 0.2, 0)", "least_direct_gap_eV": 1.17, "least_direct_gap_at": "Γ", "band_gap_with_spin_orbit_eV": null}, "structure": {"cell": {"a": 8.231, "b": 4.002, "c": 8.8, "beta": 112.54}, "sites": [["U", "2e", 0.023, 0.25, 0.2386], ["Sn", "2e", 0.5727, 0.25, 0.3037], ["Se", "2e", 0.1535, 0.25, 0.61], ["Se", "2e", 0.1784, 0.25, 0.9894], ["Se", "2e", 0.6912, 0.25, 0.6427]], "relaxed_in": "r²SCAN+rVV10", "starting_structure": "a calculated one from the Alexandria database"}, "ground_state": {"method": "r²SCAN+rVV10", "program": "dft", "energy_above_hull_meV_per_atom": 38, "band_gap_eV": 0.21, "magnetic_order": "ferromagnetic", "kind_of_order_is_decided_in_this_method": false}, "notes_on_the_results": {"notes": ["The valence top is in the minority spin, and the conduction bottom in the other.", "The remaining notes are on the crystal's structure and ground state.", "The magnetic order is undecided, since the states that were compared may fill their orbitals differently.", "An earlier run with moments ended about 21 meV per atom below the ground state that is given, in a state of the electrons that the final runs didn't find again. So the crystal's energy is probably too high by about that, and the differences between its magnetic orders are in doubt."]}, "run_times": {"this_property": ["HSE06 single point with band energies, 2 runs (10 atoms, 45 k-points, bands at 14 k-points, spin-polarised): 17 to 20 min each on 16 vCPUs (Intel Xeon).", "PBEsol+U single point, 2 runs (10 atoms, 12 k-points, spin-polarised): 13 to 54 s each on 4 vCPUs (Intel Xeon).", "PBEsol+U search for the lowest filling of the orbitals (10 atoms, 12 k-points, spin-polarised, light settings): 2.4 min on 4 vCPUs (Intel Xeon).", "Together these used 9.9 vCPU-hours."]}}